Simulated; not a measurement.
{"film": "amorphous InGaZnO₄ (cooled at 3 K/ps)", "defect": "an oxygen vacancy", "method": "Plane-wave PAW DFT in VASP 6.6.1, with the potentials In_d, Ga_d_GW, Zn, O and H, at 450 eV, in a periodic amorphous cell of about 72 metal atoms, made self-consistent at the one k-point (¼, ¼, ¼). Each run begins with a rough one in PBEsol, which in a charged cell gives a BRMIX warning, as it starts from neutral atoms. Every run is a single point at a structure that r²SCAN relaxed in our DFT code, in a cell that a learned potential had quenched. A defect's structure is a minimum from a search about one site. It needn't be the lowest there, nor its charge the stable one. The cell has one defect for about 100 O, and a uniform background cancels any charge. Its O are matched to the perfect film's by the least movement, which also names any vacant site, and a distance from the defect is from the nearest of that site and its H. r²SCAN and LAK are meta-GGAs, and HSE06 is a screened hybrid. A shift is a core electron's binding energy, as XPS sees it, less its element's mean in the perfect cell. An initial-state shift has no hole, and is that of the depth of r²SCAN's 1s level, for the metals too. A shift with the hole comes from the cost in total energy of taking an electron from one atom's O 1s, In 3d, Ga 2p or Zn 2p shell and out of the cell, while the valence electrons relax, without spin, and the atoms and the other core electrons are held. That cost less the 1s level's depth is set against its mean over eight O, or two atoms of that metal, drawn at random from the perfect cell, and the difference is added to the initial-state shift. A defect's cell is aligned with the perfect one on the levels of the half of the atoms that lie furthest from the defect. The atoms described are any hydroxyl's O, the nearest metal to any H on metal and, where electrons are trapped, the nearby metal or pair of metals whose spheres gain most s electrons in r²SCAN. Beside an H, those must also match the metals that hold the electrons in our DFT code. If that leaves no O or no metal, the most changed one is added, which is that within 4 Å whose 1s level the defect moves most, up or down. In, Ga and Zn count as bonded to O within 2.65, 2.35 and 2.5 Å, and to H within 2.45, 2.2 and 2.25, and H to O within 1.3.", "film's_making": "The film is modelled by 8 cubic, periodic and stoichiometric cells of 168 atoms, with no surface and no hydrogen of their own. A learned potential cooled each from a melt, at 3 K/ps from 1,900 to 700 K, at no pressure. r²SCAN relaxed the cells to zero pressure, though a cube keeps a shear stress of about 1 GPa, and aged them: it put a vacancy (neutral, and +2) or a proton at each O, or a hydride beside each metal atom, relaxed, undid that and relaxed again, and kept any form that was over 0.04 eV lower with no O–O or metal–metal bond. A wider search can still find lower ones. A sputtered or ALD film isn't made so, and its structure may differ.", "known_errors": "An initial-state shift can have the wrong sign beside a defect: in our first 450 or so defects, r²SCAN's hole added 0.4 to 1.0 eV at a hydroxyl, and took 0.3 to 1.0 eV from a metal with trapped electrons, 0.2 ± 0.1 from a hydride's metal and 0.1 ± 0.2 from an O beside a vacancy. Beside a charged defect that was alone, with no free carriers, the shifts would be roughly 0.2 eV higher for each positive charge and lower for each negative one, which can be 100% of them, and that isn't added. The few drawn atoms leave the zero of the shifts with a hole unsure by about 0.04 eV, or 8% of a shift of 0.5 eV. In five defects' cells, a cutoff of 600 eV or four k-points moved r²SCAN's shifts by at most 0.01 eV, or 2% of their mean size. Between gases, such shifts were within about 5% of those of PySCF with all electrons, though each metal had only two or three gases. No larger cell was tried, and no second code has repeated a film.", "lab_check": "Against hydroxyls' measured O 1s shifts in eight crystalline hydroxides and oxyhydroxides, r²SCAN's were 14% (0.16 eV) off on average, mostly too small, which passes our bar of 25%. LAK's and HSE06's were 12% off. In amorphous InGaZnO₄, ZnGa₂O₄ and ZnAl₂O₄, seven separations of O 1s from a metal's line, less the same in that metal's own oxide, were 92% (0.23 eV) off in r²SCAN, which misses that bar, though the sources themselves scatter by 0.1 to 0.3 eV. The shifts of metal–metal bonds in GaSe and InSe had the right sign and were 33% too small, but are too few for a test. No shift at a vacancy or a hydride was checked.", "series": "XPS shifts: oxygen vacancies in amorphous InGaZnO₄ (cooled at 3 K/ps)", "cell": {"name": "cell 8, site 120", "atoms_with_no_defect": "In24 Ga24 Zn24 O96", "side_Å": 12.8, "film's_density_g/cm³": 5.88}, "charge": "0", "metals_about_the_vacant_site_in_the_perfect_film": "InGaZn2", "atoms_within_4_Å_of_the_defect_or_described_below,_by_their_numbers_in_this_cell,_xyz_in_Å": "the vacant site: 0.00 0.00 0.00; Ga 31: 0.41 -1.26 -0.59; Zn 57: 0.09 1.25 -0.81; In 13: 1.00 0.56 1.82; O 92: -1.16 -2.05 0.20; Zn 59: -1.98 -0.68 1.35; O 104: 1.55 2.07 0.33; O 79: -1.13 0.84 2.22; O 76: -1.39 2.35 -0.12; O 111: -0.32 -1.79 -2.27; O 75: 0.52 1.32 -2.70; O 81: 1.79 -2.48 -0.35; O 97: 2.87 -0.22 1.15; O 147: 1.12 -1.35 2.90; Zn 62: 3.45 1.05 -0.22; In 3: -0.48 -0.35 -3.69; O 127: -3.74 -0.51 0.49; In 22: -2.17 -2.61 -1.76; In 4: -1.94 3.00 1.73", "atoms": [{"line": "O 1s of atom 79", "is": "the most changed O within 4 Å", "neighbours_(and_how_many_O_each_metal_has)": "Ga at 1.90 Å (4 O), Zn at 1.95 Å (4 O), In at 2.18 Å (5 O), In at 2.36 Å (6 O)", "from_the_defect_Å": 2.63, "in_the_perfect_film": "Ga at 1.87 Å (4 O), Zn at 1.99 Å (5 O), In at 2.22 Å (6 O), In at 2.29 Å (6 O)", "moved_from_there_Å": 0.09, "initial-state_shift_in_r²SCAN_eV": 0.44, "of_which_the_change_from_the_perfect_film_eV": 0.36, "shift_with_the_hole_eV": {"r²SCAN": 0.4, "LAK": 0.39, "HSE06": 0.38}}, {"line": "Ga 2p of atom 31", "is": "a metal with a share of the trapped electrons", "neighbours": "O at 1.86, 1.91 and 1.93 Å; nearest metal Zn at 2.54 Å", "from_the_defect_Å": 1.45, "in_the_perfect_film": "O at 1.79, 1.81, 1.85 and 1.88 Å; nearest metal Zn at 2.94 Å", "moved_from_there_Å": 0.38, "s_electrons_gained_in_r²SCAN": 0.09, "initial-state_shift_in_r²SCAN_eV": 0.05, "of_which_the_change_from_the_perfect_film_eV": 0.08, "shift_with_the_hole_eV": {"r²SCAN": -0.48, "LAK": -0.53, "HSE06": -0.52}}, {"line": "Zn 2p of atom 57", "is": "a metal with a share of the trapped electrons", "neighbours": "O at 1.95, 1.97 and 2.02 Å; nearest metal Ga at 2.54 Å", "from_the_defect_Å": 1.49, "in_the_perfect_film": "O at 1.91, 1.93, 1.97 and 2.01 Å; nearest metal Ga at 2.96 Å", "moved_from_there_Å": 0.5, "s_electrons_gained_in_r²SCAN": 0.05, "initial-state_shift_in_r²SCAN_eV": 0.77, "of_which_the_change_from_the_perfect_film_eV": 0.82, "shift_with_the_hole_eV": {"r²SCAN": 0.03, "LAK": -0.06, "HSE06": -0.01}}], "other_atoms_within_4_Å": {"columns": "the atom (and its neighbours), its distance from the defect in Å, its initial-state shift in r²SCAN, and the change in that from the perfect film, in eV", "rows": ["In 13 (5 O, was 6 O) 2.15 0.03 0.43", "O 92 (In2GaZn) 2.36 0.23 0.19", "Zn 59 (4 O, was 5 O) 2.49 0.35 0.29", "O 104 (InGaZn2) 2.60 0.50 0.10", "O 76 (InGaZn) 2.73 -0.09 0.12", "O 111 (In2Ga) 2.91 0.15 -0.14", "O 75 (In3Zn) 3.05 0.16 -0.12", "O 81 (GaZn2) 3.08 -0.07 -0.21", "O 97 (InGaZn) 3.10 -0.64 0.02", "O 147 (In2Ga2) 3.39 0.04 0.09", "Zn 62 (4 O) 3.62 -0.04 -0.01", "In 3 (5 O) 3.74 -0.04 -0.07", "O 127 (Ga2Zn) 3.81 0.27 0.00", "In 22 (5 O) 3.82 0.14 0.01", "In 4 (6 O) 3.97 0.35 0.21"]}, "initial-state_shifts_in_r²SCAN_of_the_cell's_95_O": {"mean_change_from_the_perfect_film_of_the_10_within_4_Å_eV": 0.04, "greatest_eV": {"here": 0.77, "at_the_same_sites_in_the_perfect_film": 0.76}, "number_over_+0.8_eV": {"here": 0, "at_the_same_sites_in_the_perfect_film": 0}}, "mean_seconds_for_one_hole_on_16_vCPUs,_with_the_last_two_starting_from_r²SCAN's_orbitals": {"the start in PBEsol": 262, "r²SCAN": 463, "LAK": 499, "HSE06": 2720}, "run_times": ["r²SCAN ground state, with core levels and field gradients, in VASP, 2 runs (167 to 168 atoms): 678 to 799 s each on 16 vCPUs (AMD EPYC).", "single points with a core hole in r²SCAN, then LAK, then HSE06, in VASP, 3 runs (167 atoms): 3,016 to 5,249 s each on 16 vCPUs (AMD EPYC, Intel Xeon).", "LAK ground state, with core levels and field gradients, in VASP (167 atoms): 647 s on 16 vCPUs (Intel Xeon).", "HSE06 ground state, with core levels and field gradients, in VASP (167 atoms): 2,291 s on 16 vCPUs (AMD EPYC)."]}